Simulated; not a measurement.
{"film": "MoSi2", "face": "tetragonal MoSi₂(110)", "precursor": "MoCl5", "co_reactants": ["SiH4"], "about": "A calculated cycle of thermal atomic layer deposition (ALD), in growth on one face of the film itself, so it says nothing of nucleation on another material. Its values are calculated, and use a measurement only where they say so. The precursor and the process may never have been tried, and volatility wasn't calculated. * marks an adsorbed species, (g) a gas and (s) a solid. Formulas show which atoms are joined, and no multiple bonds.", "caveat": "In rev-vdW-DF2's tests of this slab with Cl, CO and an adatom, a finer k-mesh than the energies' moved an energy of adsorption by up to 0.005 eV (0.2%), a wider cell (where the site was the same) by 0.007 eV (0.3%), and more held layers by 0.04 eV (2.1%), where the percentages are of those energies' mean size. The film is taken to be this form of the crystal, though it may grow in another, or be amorphous.", "series": ["Thermal ALD on tetragonal MoSi₂(110) with SiH4, in which the metal's precursor changes", "Thermal ALD on tetragonal MoSi₂(110) from MoCl5, in which the co-reactant changes", "Thermal ALD from MoCl5 and SiH4, in which the film or its face changes"], "conditions": "MoCl5 at 10 Pa for 2 s, then SiH4 at 100 Pa for 10 s, each followed by 5 s in vacuum.", "method": {"slab": "The slab was cut from the crystal at rev-vdW-DF2's lattice (a = 3.215, c = 7.867 Å), and is 6.8 Å thick, with its lowest 50% of atoms held and Mo and Si outermost. In rev-vdW-DF2 its surface energy is 8% above that of the lowest face that was tried, (112), at chemical potentials midway between those of the film's equilibria with its two neighbouring solids.", "dft": "Plane-wave PAW DFT in our DFT code. Each adsorbed fragment and each step was calculated alone on a slab about 11 to 14 Å wide. Learned potentials proposed poses and paths, and rev-vdW-DF2 gave the structures and the adsorbates' harmonic vibrations. r²SCAN+rVV10, optB88-vdW and RPBE are single points on those. optB88-vdW is close kin to rev-vdW-DF2, so their agreement shows little. RPBE has no dispersion, and can leave a molecule unbound on those structures, which acts as a false barrier to its landing, so its kinetics means little for bulky precursors.", "network": "The steps were listed by rule: the loss of each ligand, the scissions of small fragments, chosen transfers of H and of ligands, and the ways to volatile products. A step outside that list may be faster. A metal complex or silane that any of our cycles doses is taken only in the pose in which it lands, even where a step makes it on the face. Some have a form that is lower by 0.2 to about 2 eV, so such a step can be far too slow.", "rates": "Harmonic transition-state theory, on the adsorbates' own modes less a saddle's lowest, with those under 50 cm⁻¹ raised to that, and ideal gases with their full entropy. There's no tunnelling, and equivalent paths count once. Diffusion and a molecule's landing in its adsorbed state are assumed to have no barrier. An atom joins or leaves a solid, with no barrier, as a bare adatom. On a flat face a lone one usually lies well above the solid, so the last ligand may leave more easily at a real step or island. A metal atom can also do so with one of the face's O, as at a kink, and in a further run with one halogen. Either can give etching, which may or may not be real. Where DFT's layers of a compound film's own elements, or of Al or Zn, gather into islands, atoms also pass straight between those and the solids, which can speed etching as well as growth, though a step's values are a lone adatom's. Other atoms first have to leave theirs.", "simulation": "Our own mean-field rate equations, with 15 sites a nm² and nothing fitted to measurements, ran from the clean face for up to 100 cycles. Residues can go on building up for thousands, so even a growth that isn't marked as still changing may later fall, or stop. By-products never return, one with a metal, Si or B but no C or H leaves no faster than its vapour pressure in that functional allows (where it isn't also a reactant, and the calculated solids and 100 Pa of O2 can make it up; RPBE's is often many powers of ten above the others', and can give false etching), and the face keeps its structure. In a cycle, residues stay on top and block the face, and a solid that their chemical potentials favour is only noted. The precursor was also run by itself, on the steps that all its cycles on this face share, and once more with its metal's carbides, nitrides, oxides and phosphides free to grow and one atomic layer of the film within reach. Any carbon of its own can also become graphite, with no barrier, in a third such run, and in no other. In those three its own O, and its N except on a nitride, are crowded as its other fragments are. No other solid has a surface of its own, so the model can miss the growth of an oxide that ends a real window. The cycles ended sooner only where they repeated exactly, or were very slow to integrate. Any others are marked as still changing if their deposit varied by over 5% plus 0.005 atoms a nm² in the last 30, unless they swing. A swing's mean can depend on the time steps. The metal and each calculated compound of the film's two elements can grow, with no barrier to nucleation or to mixing, though a bare metal atom reaches a compound only through its pure solid, and one atomic layer of the earlier film can react in each cycle, or in the whole of a reactant's run by itself. Many windows rest on that depth. Si or B that nothing takes up stays adsorbed, so its dose limits itself by assumption. Bare foreign adatoms that are under 1e-20 a site name no solid, unless the face also holds islands of them, or bare carbon chains.", "crowding": "A fragment's binding weakens as in DFT's layers of it, or of one with the same two or more atoms other than H, and steeply beyond the densest, which a small cell can make too sharp for a large ligand. Any other, and NH3, is raised by the layer's spreading pressure times its van der Waals footprint, and if it's volatile by at most its binding. Any attraction in DFT's layers is left out, unless single atoms gather into islands. A gas with a calculated vapour pressure counts as volatile above 1e-4 Pa, a sharp switch that can itself start or stop the growth. Only this cycle's own layers lend their curves, so another cycle on this face may crowd the same fragment differently. A molecule that may lie on top of the layer takes almost no room, so one that evaporates slowly can pile up past a layer. A metal complex's saddle is raised as its reactants are, and any other by the mean of its two sides. There are no hydrogen bonds between unlike species, so NH3 and H2O are hindered too much. In 5678 of our rev-vdW-DF2 calculations of a fragment or a saddle in a layer of another, made after this rule was chosen, the mean rise was 0.52 eV, and 0.80 eV by this rule, whose mean error was 0.50 eV (77% of the rises' mean size). 40% of those layers were of O, CO, Cl or F, and 75% on pure metals. A full layer can jam, since a step's products need their whole size in it, which can give a false lack of growth. Growth can be very sensitive to those sizes: making one residue 7% smaller cut one cycle's a hundredfold, and giving fragments that differ only in H their own sizes, in place of one, moved some onsets by over 200 K, in several functionals alike. The model also assumes that H crowds only H, that bare metal atoms crowd only each other, that a co-reactant's own O, N, halogen, Si, B, Al or Zn species crowd only each other (but for O beside a halide or oxide precursor), and that all the rest crowd each other. In DFT's layers those groups do crowd each other. The assumption stands in for a real layer's defects and for reactions on top of it, so the groups' amounts can add up to more than a real face holds. One further run has a single group."}, "checks_against_measurements": ["This model missed our pass mark against published processes (70% of each outcome right, and temperatures within 50 K, better than guessing their median and 75% in order). So did an earlier version, whose cases guided its changes. It ran at its own doses, on flat faces, and is fitted to no case, but wasn't built blind to any. Growth counted, self-limited or not, at any temperature that the paper tried, unless one foreign solid stayed favoured. The figures are rev-vdW-DF2's. Its new cases are too few for a pass. Of 6 processes that grew the metal, it grew it in 3, but all of those are just old cases with one more dose. In 6 that grew an oxide or a nitride, it grew no metal, but nothing else either. For 7 precursors, its temperatures of decomposition were a mean 219 K from the published ones (42% of the absolute temperature; +162 K with its sign), or 120 K (23%; +40 K) if their carbon can become graphite, against 85 K for guessing their median. Many of the published ones are only upper bounds, and one is disputed. On the old cases, which are no test of the changes, it grew the metal in 19 of the 24 that did (RPBE in 4, and rev-vdW-DF2 in 2 if every adsorbate crowds every other), and wrongly in 3 of the 11 that didn't. It was off by 78 K (16%; +58 K) in 18 lowest reported temperatures of growth, against 47 K for guessing, and by 267 K (50%; +255 K) in 8 of decomposition, or 126 K (24%; +37 K) with graphite, against 86 K. Temperatures outside 50 to 650 °C count as those ends, and without graphite 9 of the 15 precursors didn't decompose below 650 °C. Most of the processes that grew the metal burn the ligands of Ru, Rh or Ir, and none confirms the model's growth from a chloride, or of a silicide or an aluminide.", "The model also missed our pass mark on published processes for Co, Cu, Ni, Pt, W and four nitrides, with no silicide or aluminide among them. They were listed beforehand, but the model was then changed after runs on closely related cycles, and a few weren't calculated. In rev-vdW-DF2 it grew the metal in 13 of 15 that did (7 if every adsorbate crowds every other, and 4 in RPBE), though two of those were only a Cu precursor's own decomposition. The count stayed at 13 until more of nitrogen's steps were added, which made it 14, but that came after these results had been seen, so the gain is no test. It grew the metal in just 2 of 12 more that had been set aside as poorer tests. It grew a conducting nitride in 2 of 10 that did, and only from 450 °C. Of 28 that gave an oxide, another nitride or nothing, it wrongly grew the conductor in 11 (4 with that crowding), and nothing in 14. With O₂ or O₃ as the only co-reactant, all 12 processes of Co, Cu, Ni and W really gave oxides, but it gave the metal in 7. It was off by a mean 122 K (23% of the absolute temperature; +89 K with its sign) in 11 lowest reported temperatures of growth, most of all on the nitrides, against 79 K for guessing their median. In 11 temperatures of decomposition, many only bounds and none on Cu or Ni, it was off by 264 K (51%; +264 K), or 135 K (26%; +84 K) with graphite, against 66 K. Those figures count as 650 °C the 2 that didn't grow below that, and the 7 that didn't decompose (1 with graphite).", "Against the tabulated enthalpies of 26 whole reactions of 12 precursors (halides, carbonyls and RuO₄), for each molecule of precursor, the mean absolute error was 1.57 eV (47% of the mean size) in rev-vdW-DF2, 1.59 (47%) in r²SCAN+rVV10, 1.94 (57%) in optB88-vdW and 1.76 (52%) in RPBE. Every one was too far uphill in every method, so the methods' spread doesn't show this error. VASP repeated three of them in all but RPBE, and was a further 0.05 to 0.36 eV uphill (2% to 13% of the error). In rev-vdW-DF2, 93 differences between them of over 0.3 eV (5.1 on average) were 15% off, and 95% had the right sign. So rev-vdW-DF2 missed our pass mark (0.5 eV and 15%). For 3 that burn two precursors' ligands, the mean absolute error was 5.53 eV (8.9% of the mean size) in rev-vdW-DF2, 4.46 (7.1%) in r²SCAN+rVV10, 5.67 (9.1%) in optB88-vdW and 4.88 (7.8%) in RPBE. So rev-vdW-DF2 missed our pass mark (the same).", "Against 15 barriers of small molecules on Ru, Rh, Ir and NiAl, derived from measurements (three are those of functionals that match molecular beams, one of them RPBE), the mean absolute error was 0.41 eV (46% of the mean size) in rev-vdW-DF2, 0.50 (55%) in r²SCAN+rVV10, 0.35 (39%) in optB88-vdW and 0.16 (18%) in RPBE. On average rev-vdW-DF2 put the 7 from the gas 0.56 eV (77%) too low, the 5 splittings on the surface 0.29 eV (31%) too low and the 3 recombinations 0.28 eV (22%) too high. In rev-vdW-DF2, 29 differences between them of over 0.2 eV (0.87 on average) were 58% off, and 86% had the right sign. So rev-vdW-DF2 missed our pass mark (0.2 eV and 25%, with differences under 50% off and 85% right in sign). RPBE met it. Trends between faces are barely tested. No measured case had a halogen, a precursor or a large ligand, or was on Mo or a silicide.", "Against 9 binding energies of H, O and small molecules on Ru, Rh and Ir, derived from measurements, the mean absolute error was 0.33 eV (29% of the mean size) in rev-vdW-DF2, 0.49 (43%) in r²SCAN+rVV10, 0.33 (29%) in optB88-vdW and 0.29 (25%) in RPBE. In rev-vdW-DF2, all of them were too strong. RPBE's error is mostly that of NH₃ and two alkanes, which it binds too weakly or not at all. In rev-vdW-DF2, 7 differences between them of over 0.2 eV (0.61 on average) were 25% off, and 100% had the right sign. So rev-vdW-DF2 missed our pass mark (0.2 eV and 25%, with differences under 50% off and 85% right in sign). Trends between faces are barely tested. No measured case had a halogen, a precursor or a large ligand, or was on Mo or a compound."], "this_network": {"fragments": 26, "steps": {"with a saddle": 30, "with no saddle on their lowest proposed path": 2, "with an estimated top": 2, "dropped, since a fragment of theirs falls apart by itself": 1}, "layers": 7}, "how_steps_are_given": "Each functional's list is the reaction energy and the barrier (electronic, in eV), and log10 of the rate constant per second at 200, 300 and 400 °C. All are for the bare face, and count from reactants that lie apart, so crowding changes them. A rate is the constant times each reactant's coverage, and a landing's is for one site at its dose's pressure. The bonds and the prefactor are rev-vdW-DF2's, and the prefactor goes with the electronic barrier at 300 °C. The lists of fastest steps rank only scissions, chosen transfers and desorption, and not additions or most other reverse steps, which may be faster.", "cycle": {"simulation": "rev-vdW-DF2's at 350 °C", "outcome": "self-limited growth; a dose converts or removes nearly all of the main solid within reach, so the amounts may depend on that assumed depth", "its last cycle's balance for each Mo atom, to two figures, without traces but with side reactions, which an endless supply of gas can make huge": "6100 MoCl5(g) + 34 SiH4(g) → MoSi2(s) + 6100 MoCl4(g) + 21 SiCl4(g) + 0.2 SiHCl3(g) + 6.2 SiCl2(g) + 4.8 SiH3Cl(g) + 3000 Cl2(g) + 60 H2(g)", "doubt": "For its gases to leave at 350 °C, the model's crowding has to weaken their binding: MoCl4's by at least 2.6 eV and Cl2's by at least 2.6 eV. On a real face they may stay, or react in another way.", "route": "One closed route along that cycle's net flows, for one unit of MoSi2. Others run beside it, so its net reaction needn't be the balance.", "net": {"reaction": "MoCl5(g) + 13/4 SiH4(g) → MoSi2(s) + 5/4 SiCl4(g) + 13/2 H2(g)", "electronic energy, and free energy at 200, 300 and 400 °C with each gas at 1 bar, in eV": {"rev-vdW-DF2": [-5.09, -6.74, -7.05, -7.36], "r²SCAN+rVV10": [-5.22, -6.87, -7.18, -7.5], "optB88-vdW": [-4.42, -6.08, -6.38, -6.7], "RPBE": [-4.35, -6.0, -6.3, -6.62]}, "agreement": "The functionals agree on the sign at 300 °C, where they differ by up to 0.88 eV, or 13% of its mean size.", "by_other_methods": {"about": "Enthalpy at 298 K, partly from measurement. The gases and the solid's free atoms are in each method, in Gaussians, with rev-vdW-DF2's vibrations. The atoms condense by their elements' measured enthalpies of sublimation (CRC Handbook, 2000), and a compound forms from its elements in rev-vdW-DF2. It has no spin–orbit coupling, whose lowering of a heavy atom would put deposition further downhill. No rate or simulation uses it. Against the tabulated enthalpies of 12 reductions of gaseous halides and oxides by H₂, the mean absolute error was 0.46 eV (20% of the mean size) in ωB97M-V, 0.55 (23%) in ωB97M(2) and 0.35 (15%) in CCSD(T). So ωB97M-V missed our pass mark (0.5 eV and 15%). On the 26 reactions by which the slabs' methods were checked, the mean absolute error was 0.72 eV (21% of the mean size) in ωB97M-V, 0.85 (25%) in ωB97M(2) and 0.32 (9.4%) in CCSD(T). On the 3 that burn ligands, the mean absolute error was 1.68 eV (2.7% of the mean size) in ωB97M-V, 1.68 (2.7%) in ωB97M(2) and 0.32 (2.1%) in CCSD(T) (on the 1 that gave a value). No scored case had Rh or Ir.", "enthalpy_at_25_°C_eV": {"CCSD(T)": -6.93, "ωB97M-V": -6.85, "ωB97M(2)": -6.37}}}, "doses": [{"dose": "MoCl5", "sum": "MoCl5(g) → MoCl5*", "steps": [{"step": "MoCl5(g) → MoCl5*", "rev-vdW-DF2": [-5.8, 0.0, 3.7, 3.6, 3.6], "r²SCAN+rVV10": [-6.05, 0.0, 3.7, 3.6, 3.6], "optB88-vdW": [-5.74, 0.0, 3.7, 3.6, 3.6], "RPBE": [-3.82, 0.0, 3.7, 3.6, 3.6]}]}, {"dose": "SiH4", "sum": "MoCl5* + 13/4 SiH4(g) → MoSi2(s) + 5/4 SiCl4(g) + 13/2 H2(g)", "steps": [{"step": "MoCl5* → MoCl4* + Cl*", "rev-vdW-DF2": [-0.53, 0.42, 8.6, 9.3, 9.9], "r²SCAN+rVV10": [-0.57, 0.41, 8.6, 9.4, 10.0], "optB88-vdW": [-0.55, 0.39, 8.8, 9.6, 10.1], "RPBE": [-0.53, 0.3, 9.8, 10.4, 10.8], "bonds_at_the_saddle": "Mo–Cl 3.73 Å", "log10_prefactor": 13.0}, {"step": "MoCl4* → MoCl3* + Cl*", "rev-vdW-DF2": [0.39, 0.67, 6.2, 7.4, 8.3], "r²SCAN+rVV10": [0.32, 0.59, 7.0, 8.1, 8.9], "optB88-vdW": [0.33, 0.63, 6.6, 7.8, 8.6], "RPBE": [0.2, 0.57, 7.2, 8.3, 9.0], "bonds_at_the_saddle": "Mo–Cl 3.41 Å", "log10_prefactor": 13.3}, {"step": "MoCl3* → MoCl2* + Cl*", "note": "Its lowest proposed path only rose, with no saddle, so the barrier is a lower bound for that path.", "rev-vdW-DF2": [-0.01, 0.07, 11.7, 11.8, 11.9], "r²SCAN+rVV10": [0.03, 0.05, 11.8, 11.9, 12.0], "optB88-vdW": [-0.03, 0.06, 11.8, 11.9, 11.9], "RPBE": [-0.09, 0.07, 11.7, 11.8, 11.9], "log10_prefactor": 12.4}, {"step": "MoCl2* → MoCl* + Cl*", "rev-vdW-DF2": [0.58, 0.82, 4.2, 5.7, 6.8], "r²SCAN+rVV10": [0.88, 1.15, 0.7, 2.8, 4.3], "optB88-vdW": [0.52, 0.79, 4.5, 5.9, 7.0], "RPBE": [0.34, 0.67, 5.8, 7.0, 7.9], "bonds_at_the_saddle": "Mo–Cl 3.29 Å", "log10_prefactor": 12.9}, {"step": "SiH4(g) → SiH4*", "times": "13/4", "rev-vdW-DF2": [-1.29, 0.0, 5.2, 5.1, 5.1], "r²SCAN+rVV10": [-1.41, 0.0, 5.2, 5.1, 5.1], "optB88-vdW": [-1.13, 0.0, 5.2, 5.1, 5.1], "RPBE": [-0.62, 0.0, 5.2, 5.1, 5.1]}, {"step": "MoCl* → Mo* + Cl*", "rev-vdW-DF2": [0.68, 0.84, 3.5, 5.0, 6.1], "r²SCAN+rVV10": [0.81, 0.96, 2.2, 4.0, 5.2], "optB88-vdW": [0.68, 0.85, 3.4, 4.9, 6.0], "RPBE": [0.89, 1.07, 1.0, 3.0, 4.4], "bonds_at_the_saddle": "Mo–Cl 3.49 Å", "log10_prefactor": 12.4}, {"step": "SiH4* → SiH3* + H*", "times": "13/4", "rev-vdW-DF2": [0.03, 0.03, 12.8, 12.9, 12.9], "r²SCAN+rVV10": [0.13, 0.13, 11.9, 12.3, 12.5], "optB88-vdW": [-0.03, 0.02, 12.8, 12.9, 12.9], "RPBE": [0.02, 0.03, 12.7, 12.8, 12.8], "bonds_at_the_saddle": "Si–H 2.40 Å", "log10_prefactor": 13.1}, {"step": "SiH3* → SiH2* + H*", "times": "2", "rev-vdW-DF2": [-0.27, 0.22, 11.5, 11.8, 12.1], "r²SCAN+rVV10": [-0.34, 0.22, 11.4, 11.8, 12.0], "optB88-vdW": [-0.21, 0.26, 11.0, 11.4, 11.7], "RPBE": [-0.18, 0.23, 11.3, 11.7, 12.0], "bonds_at_the_saddle": "Si–H 2.51 Å", "log10_prefactor": 13.7}, {"step": "SiH2* → SiH* + H*", "times": "2", "note": "Its top isn't a converged saddle, but is held where a learned potential's was.", "rev-vdW-DF2": [0.09, 0.1, 12.3, 12.4, 12.5], "r²SCAN+rVV10": [0.13, 0.13, 12.1, 12.3, 12.4], "optB88-vdW": [0.07, 0.11, 12.2, 12.3, 12.5], "RPBE": [0.11, 0.11, 12.2, 12.4, 12.5], "log10_prefactor": 13.3}, {"step": "SiH3* + Cl* → SiH3Cl*", "times": "5/4", "rev-vdW-DF2": [0.11, 0.23, 10.1, 10.5, 10.8], "r²SCAN+rVV10": [0.1, 0.23, 10.0, 10.5, 10.8], "optB88-vdW": [0.15, 0.26, 9.7, 10.2, 10.6], "RPBE": [0.18, 0.31, 9.1, 9.8, 10.2], "bonds_at_the_saddle": "Si–Cl 2.78 Å", "log10_prefactor": 12.5}, {"step": "SiH3Cl* → SiH2Cl* + H*, with no saddle by assumption", "times": "5/4", "note": "Many starts of SiH3Cl* fell apart as they relaxed on the learned potential PET-MAD, so the simulation lets it split and rejoin with no saddle, beside any path that has one. DFT didn't test that.", "reaction_energy_eV": {"rev-vdW-DF2": 0.14, "r²SCAN+rVV10": 0.14, "optB88-vdW": 0.14, "RPBE": 0.02}}, {"step": "SiH2Cl* + Cl* → SiH2Cl2*", "times": "5/4", "rev-vdW-DF2": [0.12, 0.28, 9.6, 10.1, 10.5], "r²SCAN+rVV10": [0.11, 0.29, 9.4, 10.0, 10.4], "optB88-vdW": [0.15, 0.3, 9.3, 9.9, 10.3], "RPBE": [0.21, 0.39, 8.4, 9.1, 9.6], "bonds_at_the_saddle": "Si–Cl 3.00 Å", "log10_prefactor": 12.5}, {"step": "SiH2Cl2* → SiHCl2* + H*, with no saddle by assumption", "times": "5/4", "note": "Many starts of SiH2Cl2* fell apart as they relaxed on the learned potential PET-MAD, so the simulation lets it split and rejoin with no saddle, beside any path that has one. DFT didn't test that.", "reaction_energy_eV": {"rev-vdW-DF2": 0.04, "r²SCAN+rVV10": 0.18, "optB88-vdW": 0.03, "RPBE": 0.24}}, {"step": "SiHCl2* + Cl* → SiHCl3*", "times": "5/4", "rev-vdW-DF2": [0.27, 0.46, 8.0, 8.8, 9.3], "r²SCAN+rVV10": [0.12, 0.33, 9.3, 9.9, 10.3], "optB88-vdW": [0.31, 0.49, 7.6, 8.5, 9.1], "RPBE": [0.05, 0.24, 10.2, 10.7, 11.0], "bonds_at_the_saddle": "Cl–Si 3.35 Å", "log10_prefactor": 12.8}, {"step": "SiHCl3* → SiCl3* + H*", "times": "5/4", "rev-vdW-DF2": [0.02, 0.16, 10.7, 11.0, 11.1], "r²SCAN+rVV10": [0.17, 0.23, 10.0, 10.4, 10.6], "optB88-vdW": [0.01, 0.16, 10.7, 10.9, 11.1], "RPBE": [0.16, 0.21, 10.2, 10.5, 10.8], "bonds_at_the_saddle": "Si–H 2.70 Å", "log10_prefactor": 12.3}, {"step": "SiCl3* + Cl* → SiCl4*", "times": "5/4", "rev-vdW-DF2": [0.46, 0.75, 4.3, 5.7, 6.7], "r²SCAN+rVV10": [0.47, 0.72, 4.6, 5.9, 6.9], "optB88-vdW": [0.45, 0.73, 4.5, 5.9, 6.9], "RPBE": [0.51, 0.75, 4.3, 5.7, 6.7], "bonds_at_the_saddle": "Si–Cl 4.05 Å", "log10_prefactor": 12.3}, {"step": "SiCl4* → SiCl4(g)", "times": "5/4", "rev-vdW-DF2": [1.82, 1.82, -3.1, 0.2, 2.4], "r²SCAN+rVV10": [1.62, 1.62, -0.9, 1.9, 3.9], "optB88-vdW": [1.85, 1.85, -3.3, -0.1, 2.2], "RPBE": [0.37, 0.37, 12.5, 13.0, 13.1], "log10_prefactor": 16.2}, {"step": "SiH* → Si* + H*", "times": "2", "rev-vdW-DF2": [-0.04, 0.19, 11.4, 11.7, 11.9], "r²SCAN+rVV10": [0.05, 0.3, 10.2, 10.7, 11.0], "optB88-vdW": [-0.04, 0.2, 11.3, 11.6, 11.8], "RPBE": [0.06, 0.26, 10.6, 11.1, 11.3], "bonds_at_the_saddle": "Si–H 2.08 Å", "log10_prefactor": 13.3}, {"step": "2 H* → H2*", "times": "13/2", "rev-vdW-DF2": [-0.14, 0.15, 11.0, 11.3, 11.5], "r²SCAN+rVV10": [-0.21, 0.1, 11.5, 11.7, 11.8], "optB88-vdW": [-0.1, 0.22, 10.3, 10.7, 11.0], "RPBE": [-0.2, 0.11, 11.4, 11.6, 11.8], "bonds_at_the_saddle": "H–H 1.38 Å", "log10_prefactor": 12.6}, {"step": "H2* → H2(g)", "times": "13/2", "rev-vdW-DF2": [0.61, 0.61, 8.6, 9.6, 10.3], "r²SCAN+rVV10": [0.69, 0.69, 7.7, 8.9, 9.7], "optB88-vdW": [0.55, 0.55, 9.3, 10.1, 10.7], "RPBE": [0.38, 0.38, 11.1, 11.6, 12.0], "log10_prefactor": 15.0}, {"step": "Mo* → Mo(s)", "reaction_energy_eV": {"rev-vdW-DF2": -1.89, "r²SCAN+rVV10": -2.04, "optB88-vdW": -1.8, "RPBE": -1.8}}, {"step": "5/3 Mo(s) + Si* → 1/3 Mo5Si3(s)", "times": "3/5", "reaction_energy_eV": {"rev-vdW-DF2": -0.68, "r²SCAN+rVV10": -0.79, "optB88-vdW": -0.56, "RPBE": -0.77}}, {"step": "1/7 Mo5Si3(s) + Si* → 5/7 MoSi2(s)", "times": "7/5", "reaction_energy_eV": {"rev-vdW-DF2": -0.23, "r²SCAN+rVV10": -0.28, "optB88-vdW": -0.11, "RPBE": -0.3}}]}]}, "competing_reactions": {"fastest_steps_of_each_reactant_and_ligand": {"MoCl5*": [{"step": "MoCl5* → MoCl4* + Cl*", "values": "as above"}, {"step": "MoCl5* + SiH3* → MoCl4* + SiH3Cl*", "rev-vdW-DF2": [-0.42, 0.59, 6.4, 7.5, 8.3], "r²SCAN+rVV10": [-0.47, 0.57, 6.6, 7.6, 8.4], "optB88-vdW": [-0.4, 0.59, 6.3, 7.4, 8.2], "RPBE": [-0.35, 0.66, 5.6, 6.8, 7.7], "bonds_at_the_saddle": "Mo–Cl 3.17 Å, Cl–Si 2.87 Å", "log10_prefactor": 12.7}, {"step": "MoCl5* + Si* → MoCl4* + SiCl*", "rev-vdW-DF2": [-0.11, 0.74, 5.0, 6.4, 7.4], "r²SCAN+rVV10": [-0.22, 0.79, 4.6, 6.0, 7.1], "optB88-vdW": [-0.09, 0.71, 5.4, 6.7, 7.7], "RPBE": [-0.34, 0.63, 6.3, 7.4, 8.3], "bonds_at_the_saddle": "Mo–Cl 3.80 Å, Cl–Si 2.39 Å", "log10_prefactor": 13.0}, {"step": "MoCl5* → MoCl5(g)", "rev-vdW-DF2": [5.8, 5.8, -42.3, -31.7, -24.3], "r²SCAN+rVV10": [6.05, 6.05, -44.9, -33.9, -26.1], "optB88-vdW": [5.74, 5.74, -41.6, -31.2, -23.8], "RPBE": [3.82, 3.82, -21.1, -14.3, -9.4], "log10_prefactor": 19.3}], "SiH4*": [{"step": "SiH4* → SiH3* + H*", "values": "as above"}, {"step": "SiH4* → SiH4(g)", "rev-vdW-DF2": [1.29, 1.29, 1.9, 4.3, 5.9], "r²SCAN+rVV10": [1.41, 1.41, 0.6, 3.2, 5.0], "optB88-vdW": [1.13, 1.13, 3.5, 5.6, 7.1], "RPBE": [0.62, 0.62, 9.0, 10.2, 10.9], "log10_prefactor": 15.6}, {"step": "SiH4* + Cl* → SiH3* + HCl*", "rev-vdW-DF2": [1.2, 1.2, 0.2, 2.4, 3.9], "r²SCAN+rVV10": [1.29, 1.29, -0.7, 1.7, 3.4], "optB88-vdW": [1.21, 1.21, 0.0, 2.2, 3.7], "RPBE": [1.12, 1.12, 0.5, 2.6, 4.1], "bonds_at_the_saddle": "Si–H 2.38 Å, H–Cl 1.34 Å", "log10_prefactor": 12.9}]}, "the_precursor_alone": {"about": "One dose and purge of the precursor on the clean face at 400 °C, in rev-vdW-DF2's simulation.", "gases_given_off_less_taken_up_per_nm2": {"MoCl5(g)": -14000, "MoCl4(g)": 14000, "Cl2(g)": 7000, "SiCl4(g)": 10, "Cl(g)": 0.048}, "left_on_each_nm2": {"Cl*": 6.9, "MoCl5*": 0.57}, "doubt": "For its gases to leave at 400 °C, the model's crowding has to weaken their binding: MoCl4's by at least 2.4 eV and Cl2's by at least 2.4 eV. On a real face they may stay, or react in another way.", "one_of_its_routes": "MoCl5(g) → MoCl4(g) + 1/2 Cl2(g)", "steps": [{"step": "MoCl5(g) → MoCl5*", "values": "as above"}, {"step": "MoCl5* → MoCl4* + Cl*", "values": "as above"}, {"step": "MoCl4* → MoCl4(g)", "rev-vdW-DF2": [5.08, 5.08, -34.6, -25.4, -18.9], "r²SCAN+rVV10": [5.08, 5.08, -34.7, -25.4, -19.0], "optB88-vdW": [4.99, 4.99, -33.7, -24.6, -18.3], "RPBE": [3.08, 3.08, -13.3, -7.8, -4.0], "log10_prefactor": 19.3}, {"step": "2 Cl* → Cl2(g)", "times": "1/2", "note": "No minimum was found for Cl2*, whose pieces stand for it.", "rev-vdW-DF2": [4.62, 4.62, -33.6, -25.2, -19.3], "r²SCAN+rVV10": [4.88, 4.88, -36.3, -27.4, -21.2], "optB88-vdW": [4.72, 4.72, -34.6, -26.0, -20.0], "RPBE": [3.93, 3.93, -26.2, -19.0, -14.0], "log10_prefactor": 15.5}]}, "by_thermodynamics": {"about": "Each reactant's most favourable overall reaction by itself or with the film, whatever its rate, among the calculated solids and this network's gases, by rev-vdW-DF2's free energy at 300 °C.", "MoCl5": {"reaction": "1.321 MoSi2(s) + MoCl5(g) → 0.4643 Mo5Si3(s) + 5/4 SiCl4(g)", "electronic energy, and free energy at 200, 300 and 400 °C with each gas at 1 bar, in eV": {"rev-vdW-DF2": [-2.58, -2.65, -2.66, -2.68], "r²SCAN+rVV10": [-2.73, -2.8, -2.82, -2.83], "optB88-vdW": [-2.62, -2.69, -2.71, -2.72], "RPBE": [-2.53, -2.6, -2.62, -2.63]}, "agreement": "The functionals agree on the sign at 300 °C, where they differ by up to 0.20 eV, or 7% of its mean size."}, "SiH4": {"reaction": "SiH4(g) → Si(s) + 2 H2(g)", "electronic energy, and free energy at 200, 300 and 400 °C with each gas at 1 bar, in eV": {"rev-vdW-DF2": [-0.24, -0.74, -0.84, -0.94], "r²SCAN+rVV10": [-0.18, -0.69, -0.78, -0.88], "optB88-vdW": [-0.2, -0.7, -0.8, -0.9], "RPBE": [0.0, -0.51, -0.6, -0.7]}, "agreement": "The functionals agree on the sign at 300 °C, where they differ by up to 0.24 eV, or 32% of its mean size."}}, "decomposition_in_the_gas": {"method": "Single points in Gaussian bases in our DFT code, on PBE0-D3(BJ) structures, for the single steps that a search with the learned potential OrbMol-v2 found likeliest. Saddles have transition-state theory's rates, and bonds that break without one a ceiling, from rejoining at every collision. The rates are for 10 Pa of the vapour in 100 Pa of N2, and are forward ones alone, so less is lost where the products rejoin. Surfaces, chains and routes of several steps aren't counted, and can be far faster. Against 5 measured rates of silanes' and aluminium alkyls' eliminations at high pressure, the rates were off by a mean factor of 18.1 in ωB97M-V, 19.8 in PBE0-D3(BJ) and 86.0 in r²SCAN-D4. As free-energy barriers, in ωB97M-V, 8 differences between them of over 0.2 eV (0.68 on average) were 29% off, and 100% had the right sign. So ωB97M-V missed our pass mark (tenfold, with differences under 50% off and 85% right in sign). No transition metal's rate was checked, nor the slowing at low pressure. These rates aren't in the simulation.", "MoCl5": {"fastest_at_400_°C": "MoCl5 → MoCl4 + Cl", "log10 of a ceiling on the calculated channels' forward rate per second at 200, 300 and 400 °C": {"ωB97M-V": [-2.2, 0.4, 2.0], "PBE0-D3(BJ)": [-3.7, -0.8, 1.1], "r²SCAN-D4": [-5.9, -2.4, -0.1], "ωB97M(2)": [-4.0, -1.0, 0.9], "CCSD(T)": [-3.0, -0.3, 1.5]}}, "SiH4": {"fastest_at_400_°C": "SiH4 → SiH2 + H2", "doubts": ["This molecule is one of the check's. At 837 °C and high pressure, ωB97M-V's rate for single molecules is 7.4 times too slow."], "log10 of the calculated channels' forward rate per second at 200, 300 and 400 °C": {"ωB97M-V": [-13.9, -9.4, -6.3], "PBE0-D3(BJ)": [-14.8, -10.2, -6.9], "r²SCAN-D4": [-15.2, -10.5, -7.2], "ωB97M(2)": [-14.9, -10.2, -7.0], "CCSD(T)": [-14.4, -9.8, -6.7]}}}}, "simulated_growth": {"about": "Simulated every 25 °C. Growth is the metal's atoms a nm² in the last cycle, and counts from 0.15. It's unlimited, as in chemical vapour deposition, if it's over 30 or if a dose of the precursor by itself still deposits over a quarter as much after 200 to 1,900 s of it, on the shared steps, which lack any traps or routes that this cycle's add. That deposit may then still be changing, by tenfold or more. What one reactant deposits otherwise is named at about that share, and etching is a net loss of the metal. Such rates assume an endless supply of gas. Self-limited growth needn't be saturated, since the cycle may clear the residues that stop a reactant by itself. A window is where growth is self-limited, the metal's share of the deposit is within 9 at.% of the film's, the precursor doesn't go on depositing with its residues, and no foreign solid is named. One is named only if it's favoured at the end of every dose (in unlimited growth, of the precursor's), among the elements and the incomplete set of compounds, nearly all binary, that were calculated. The face also has to hold over one atom a nm² of each of its foreign elements, even if only in whole ligands, so a solid may be favoured within a window too. Of several, the one that gains most for each of its atoms is named, though another may be more stable. Where the cycles swing, and no solid passes that test in all of them, one that passes it in over half of them is named. All four functionals put every checked deposition from a halide, a carbonyl or RuO4 too far uphill, by about half of its enthalpy's mean size, so a lack of growth, or etching, may be false even where they agree.", "doubt": "MoCl4 leaves as fast as its vapour pressure in the model allows at 50 to 75 °C in optB88-vdW. That rate is an upper bound, and the pressure can be several powers of ten off, so any etching, onset or end of growth there is unsure. Up to 400 °C the film is etched as MoCl4 in only some functionals (375 to 400 °C in RPBE), so that may be their error. In rev-vdW-DF2 at 100 to 400 °C a dose converts or removes nearly all of the main solid in the one layer within reach, so with a deeper reach it might go on.", "rev-vdW-DF2": {"outcomes": {"50 to 75 °C": "no growth of MoSi2", "100 to 250 °C": "no growth of MoSi2; a dose converts or removes nearly all of the main solid within reach, so the amounts may depend on that assumed depth", "275 to 625 °C": "self-limited growth; a dose converts or removes nearly all of the main solid within reach, so the amounts may depend on that assumed depth", "650 °C": "etching; a dose converts or removes nearly all of the main solid within reach, so the amounts may depend on that assumed depth"}, "°C": [100, 150, 200, 250, 300, 350, 400], "Mo in a cycle": [0, 0, 0, 0.034, 0.66, 0.99, 3.6], "Si in a cycle": [0, 0, 0, 0.069, 1.3, 2.0, 7.2], "Mo from the precursor alone": [0, 0, 0, 0, 0, 0, -0.018], "at_250_°C_where_the_cycles_give_no_growth": {"left_on_each_nm2": {"Si*": 14, "MoCl4*": 1.5, "Cl*": 0.51}, "most_limiting_step": "SiH3* + Cl* → SiH3Cl*, in the dose and purge of SiH4. Its barrier on the bare face is 0.23 eV. Made ten times faster both ways, it raises the growth a few cycles later from 0.034 to 1.5, the most of 24 tried that pile up no residue. Over the last 20 of 200 more cycles the mean growth is 1.5 with that haste, and 0.034 without."}}, "r²SCAN+rVV10": {"outcomes": {"50 °C": "no growth of MoSi2", "75 to 450 °C": "no growth of MoSi2; a dose converts or removes nearly all of the main solid within reach, so the amounts may depend on that assumed depth", "475 to 650 °C": "self-limited growth; a dose converts or removes nearly all of the main solid within reach, so the amounts may depend on that assumed depth"}, "°C": [100, 150, 200, 250, 300, 350, 400], "Mo in a cycle": [0, 0, 0, 0, 0, 0, 0.0075], "Si in a cycle": [0, 0, 0, 0, 0, 0, 0.015], "Mo from the precursor alone": [0, 0, 0, 0, 0, 0, 0], "at_400_°C_where_the_cycles_give_no_growth": {"left_on_each_nm2": {"Si*": 15, "Cl*": 0.33}, "most_limiting_step": "2 Cl* → Cl2(g), in the dose and purge of MoCl5. Its barrier on the bare face is 4.88 eV. Made ten times faster both ways, it raises the growth a few cycles later from 0.0075 to 0.067, the most of 29 tried that pile up no residue. Over the last 20 of 200 more cycles the mean growth is 0.067 with that haste, and 0.0075 without."}}, "optB88-vdW": {"outcomes": {"50 to 75 °C": "no growth of MoSi2", "100 to 225 °C": "no growth of MoSi2; a dose converts or removes nearly all of the main solid within reach, so the amounts may depend on that assumed depth", "250 to 575 °C": "self-limited growth; a dose converts or removes nearly all of the main solid within reach, so the amounts may depend on that assumed depth", "600 to 650 °C": "etching; a dose converts or removes nearly all of the main solid within reach, so the amounts may depend on that assumed depth"}, "°C": [100, 150, 200, 250, 300, 350, 400], "Mo in a cycle": [0, 0, 0.011, 0.52, 0.54, 1.1, 5.7], "Si in a cycle": [0, 0, 0.022, 1.0, 1.1, 2.1, 12], "Mo from the precursor alone": [0, 0, 0, 0, 0, 0, -0.27], "at_225_°C_where_the_cycles_give_no_growth": {"left_on_each_nm2": {"Si*": 14, "MoCl4*": 1.0, "Cl*": 0.67}, "most_limiting_step": "SiH3* + Cl* → SiH3Cl*, in the dose and purge of SiH4. Its barrier on the bare face is 0.26 eV. Made ten times faster both ways, it raises the growth a few cycles later from 0.093 to 1.1, the most of 26 tried that pile up no residue. Over the last 20 of 200 more cycles the mean growth is 1.1 with that haste, and 0.093 without."}}, "RPBE": {"outcomes": {"50 to 350 °C": "no growth of MoSi2; a dose converts or removes nearly all of the main solid within reach, so the amounts may depend on that assumed depth", "375 to 650 °C": "etching; a dose converts or removes nearly all of the main solid within reach, so the amounts may depend on that assumed depth"}, "°C": [100, 150, 200, 250, 300, 350, 400], "Mo in a cycle": [0, 0, 0, 0, -0.0085, -0.11, -0.27], "Si in a cycle": [0, 0, 0, 0, -0.017, -0.23, -0.54], "Mo from the precursor alone": [0, 0, 0, 0, -0.011, "etches all within reach", "etches all within reach"], "at_350_°C_where_the_cycles_give_no_growth": {"left_on_each_nm2": {"Si*": 14}}}, "rev-vdW-DF2, if every adsorbate crowds every other": {"50 to 150 °C": "no growth of MoSi2, with solid MoCl2 favoured", "175 °C": "no growth of MoSi2; a dose converts or removes nearly all of the main solid within reach, so the amounts may depend on that assumed depth", "200 to 575 °C": "self-limited growth; a dose converts or removes nearly all of the main solid within reach, so the amounts may depend on that assumed depth", "600 to 650 °C": "etching; a dose converts or removes nearly all of the main solid within reach, so the amounts may depend on that assumed depth"}, "rev-vdW-DF2, if a metal atom can join or leave the film with one halogen, as at a kink": {"50 to 75 °C": "no growth of MoSi2", "100 to 150 °C": "no growth of MoSi2; a dose converts or removes nearly all of the main solid within reach, so the amounts may depend on that assumed depth", "175 to 300 °C": "self-limited growth; a dose converts or removes nearly all of the main solid within reach, so the amounts may depend on that assumed depth", "325 to 650 °C": "etching; a dose converts or removes nearly all of the main solid within reach, so the amounts may depend on that assumed depth"}}, "one_simulated_cycle": {"about": "Cycle 3 of rev-vdW-DF2's simulation at 350 °C, on each nm². Only the largest amounts are given.", "doses": [{"dose": "MoCl5", "gases_given_off_less_taken_up": {"MoCl5(g)": -6000, "MoCl4(g)": 6000, "Cl2(g)": 3000, "SiCl4(g)": 20, "SiCl2(g)": 4.8}, "left_after_its_purge": {"Cl*": 6.5, "MoCl5*": 0.78}, "change_in_solids": {"Mo(s)": 5.2, "MoSi2(s)": -5.0}}, {"dose": "SiH4", "gases_given_off_less_taken_up": {"H2(g)": 60, "SiH4(g)": -34, "SiH3Cl(g)": 4.8, "SiCl2(g)": 1.4, "SiCl4(g)": 0.41, "SiHCl3(g)": 0.2, "SiH2Cl2(g)": 0.022}, "left_after_its_purge": {"Si*": 15, "Cl*": 0.59}, "change_in_solids": {"MoSi2(s)": 6.0, "Mo(s)": -5.2}}]}, "simulated_window_up_to_400_°C": {"rev-vdW-DF2": "275 to 400 °C", "r²SCAN+rVV10": "none", "optB88-vdW": "250 to 400 °C", "RPBE": "none", "agreement": "The functionals disagree on whether there is one.", "rev-vdW-DF2, if every adsorbate crowds every other": "200 to 400 °C", "rev-vdW-DF2, if a metal atom can join or leave the film with one halogen, as at a kink": "175 to 300 °C", "caveat": "Within rev-vdW-DF2's window, a long dose of the precursor by itself favours solid MoCl2. It might go on decomposing on that solid, which the model can't show, so a real window may end far lower.", "solids_within_a_cycle": "At 350 °C rev-vdW-DF2 favours solid MoCl2 after MoCl5, by 0.47 eV an atom. The model keeps such atoms on top, for another dose to remove, so a real film may be less pure, or that solid."}}